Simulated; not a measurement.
{"formula": "Rh3IrCu", "space_group": "P-1", "property": "Mössbauer parameters", "of": {"nucleus": "193Ir"}, "method": {"name": "r²SCAN", "program": "dft", "known_error": "These runs use's own PAW data, which differ from the ground state's."}, "notes": ["Spin–orbit coupling is left out, which can move the gradients at and beside Ir. In our tests it moved some heavy elements' by next to nothing, and Bi's in Bi₂Se₃ by over half."], "values": {"sites": {"Ir": {"isomer_shift_mm_per_s": 0.76, "quadrupole_splitting_mm_per_s": 1.07, "Vzz_1e21_V_per_m2": 6.81, "asymmetry": 0.32, "Vzz_axis": "along its bonds to Cu and Ir"}}}, "structure": {"cell": {"a": 4.618, "b": 5.345, "c": 5.982, "alpha": 103.05, "beta": 97.22, "gamma": 106.76}, "sites": [["Rh", "2i", 0.0021, 0.2533, 0.003], ["Rh", "2i", 0.2012, 0.6469, 0.3987], ["Rh", "2i", 0.399, 0.0457, 0.7972], ["Ir", "2i", 0.1915, 0.1439, 0.3975], ["Cu", "2i", 0.4029, 0.5484, 0.8019]], "relaxed_in": "r²SCAN", "starting_structure": "a calculated one from the Alexandria database"}, "ground_state": {"method": "r²SCAN", "program": "dft", "energy_above_hull_meV_per_atom": 47, "magnetic_order": "none"}, "notes_on_the_results": {"notes": ["The parameters are for atoms at rest. Velocities are for the γ ray of 73 keV. The splitting has the sign of eQVzz, for the ground level's tabulated quadrupole moment Q of +751 mb (Stone, IAEA, INDC(NDS)-0833, 2021).", "By Löwdin's projections in the DFT code, Ir's d orbitals hold 7.84 electrons, and dxy + dx²−y² − (dxz + dyz)/2 − dz² is +0.10, with z along the axis of Vzz. These counts move charge from anions to cations, so they compare only between sites with like neighbours, and to about 0.03 electron. A positive imbalance makes Vzz more positive, but uneven p orbitals, which aren't counted, often outweigh it.", "The isomer shift is against Ir metal, from the density at the nucleus by a straight line that is fitted to the measured shifts of 7 sites. So few sites make the known error itself unsure, and five of them are complex ions, which we calculated in salts of our own choice."]}, "run_times": {"this_property": ["r²SCAN single point with electric field gradients (10 atoms, 3,240 k-points): 96 s on 16 vCPUs (Intel Xeon).", "r²SCAN single point with electric field gradients on a coarser k-mesh as a check (10 atoms, 1,512 k-points): 72 s on 16 vCPUs (Intel Xeon).", "r²SCAN single point (10 atoms, 693 k-points): 25 s on 16 vCPUs (AMD EPYC).", "Together these used 51 vCPU-minutes."]}}